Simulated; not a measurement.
{"formula": "V2MoS6", "space_group": "C2/m", "property": "magnetic moments under pressure", "method": {"name": "r²SCAN+rVV10, from cells of slightly less and more volume with the shape and atoms relaxed, at 0 K", "program": "dft", "known_error": "In our tests of r²SCAN on three strongly magnetic metals, the net moment's fall with pressure was within 12% of the measured one in two of them, but three times too small in YFe₂, and in 29 crystals whose d ln m/d ln V was 1 or more, another meta-GGA found no magnetic order in half, and typically differed by a factor of two in the rest."}, "notes": ["Its molecules, chains or layers are only weakly bound to one another, so the modulus, and any slope per GPa, is rough.", "The remaining notes are on the crystal's structure and ground state.", "Without a U, r²SCAN+rVV10 can turn an insulating sulfide or selenide with moments into a metal, as r²SCAN did GaV₄S₈ in our tests, though most such metals had no gap in HSE06 either.", "r²SCAN+rVV10 can give a metal moments that are too large, or that the real one lacks, and can choose the wrong order."], "values": {"log_moment_slope_with_log_volume": 3.1, "hydrostatic_bulk_modulus_GPa": 38.8}, "structure": {"cell": {"a": 15.209, "b": 3.187, "c": 7.07, "beta": 110.52}, "sites": [["V", "4i", 0.346, 0, 0.6932], ["Mo", "2a", 0, 0, 0], ["S", "4i", 0.1689, 0, 0.0823], ["S", "4i", 0.1733, 0, 0.5653], ["S", "4i", 0.502, 0, 0.7438]], "relaxed_in": "r²SCAN+rVV10", "starting_structure": "a calculated one from the Alexandria database"}, "ground_state": {"method": "r²SCAN+rVV10", "program": "dft", "energy_above_hull_meV_per_atom": 112, "magnetic_order": "antiferromagnetic"}, "notes_on_the_results": {"notes": ["With 2% less and more volume (steps of 0.02 in ln V), and the shape and atoms relaxed, in the same magnetic order, the pressure changes by +0.86 and −0.69 GPa, which is a bulk modulus of 38.8 GPa. Each 1% of volume changes a by 0.50%, b by 0.14% and c by 0.53%, and the angles too.", "The integral of the spin density's size, which is 0.20 μB per atom, changes by −6.37% when squeezed and by +6.03% when stretched, so d ln m/d ln V is 3.10."]}, "run_times": {"this_property": ["r²SCAN+rVV10 relaxation in a fixed cell, 9 runs (18 atoms, 324 k-points, spin-polarised): from 1.8 min to 3.9 min (both of those: 4 steps) on 16 vCPUs (Intel Xeon), summing to 23 min."]}}